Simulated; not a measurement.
{"material": "Pt(111) on PdCoO₂(01−12) (delafossite structure)", "family": "metal films on metallic oxides", "design": {"metal": "Pt(111)", "substrate": "PdCoO2(01-12)"}, "interface": "Pt(111) on PdCoO₂(01−12) (delafossite structure)", "metal_structure": "fcc", "model": "A clean film on a clean face, at 0 K. It is strained to a common cell with at least six of its atoms to a layer, and never to a smaller one or a multiple of that, even where the two lattices match, so it usually meets the face at many different sites. The work of adhesion is the work to part them, or twice the metal's surface energy if that is less. The contact angle follows from it by the Young–Dupré equation.", "method": "r²SCAN+rVV10 with PAW at 450 eV, in the DFT code. The learned potential PET-MAD searched for the face's reconstruction and the film's placing, and DFT relaxed the lowest that it found, with the ceramic's lower half held and the film's outer layers rigid. There is no dipole correction. Each material's crystal and surface energy, and an insulator's band edges, were calculated once beforehand, and aren't among this design's timed runs.", "check_against_measurements": {"summary": "No measurement of wetting was found for these crystals, so the values are unchecked. On insulating oxides and halides, the same method's changes were 0.73 J/m² off, against 0.84 for predicting none.", "properties": {}}, "known_limit": "There is no Hubbard U, and no spin unless the metal is a magnet, so the oxide's metal ions at the cut face may be poorly described.", "work_of_adhesion_J_per_m2": 2.22, "work_to_part_J_per_m2": 2.22, "work_to_part_before_sides_relax_J_per_m2": 2.52, "work_to_part_by_PET_MAD_J_per_m2": 1.67, "given_back_as_sides_relax_J_per_m2": {"film": 0.11, "ceramic": 0.19}, "contact_angle_degrees": 87, "metal_surface_energy_J_per_m2": 2.1, "ceramic_surface_energy_mean_of_both_faces_J_per_m2": 1.72, "first_layer_above_highest_ceramic_atom_angstrom": 1.89, "first_layer_to_nearest_ceramic_atom": {"Pt–O": {"least_angstrom": 2.07, "mean_angstrom": 2.67, "film_atoms": 15, "film_atoms_near_the_least": 6, "near_means_within_angstrom": 0.35}, "Pt–Co": {"least_angstrom": 2.48, "mean_angstrom": 3.09, "film_atoms": 15, "film_atoms_near_the_least": 7, "near_means_within_angstrom": 0.35}, "Pt–Pd": {"least_angstrom": 2.62, "mean_angstrom": 3.12, "film_atoms": 15, "film_atoms_near_the_least": 6, "near_means_within_angstrom": 0.35}}, "in_the_top_angstrom_of_a_cell_of_the_bare_face": "2 O, 1 Co and 1 Pd", "area_angstrom2": 103.4, "film_principal_strains": [0.065, -0.0298], "angle_as_laid_between_film_shortest_in_plane_bond_and_face_shortest_repeat_degrees": 17.3, "k_mesh": [3, 2, 1], "crystals": ["PdCoO₂ is indexed in R-3m, with a = 2.814 Å, c = 17.721 Å, as DFT relaxed it. It started from the Materials Project's entry mp-18919, which PET-MAD relaxed first."], "structure_relaxed_by_PET_MAD": {"cell_angstrom": [[5.627, 6.126, 0.0], [-11.255, 6.126, 0.0], [0.0, 0.0, 27.793]], "elements": ["O", "O", "O", "O", "O", "O", "Co", "Co", "Co", "Co", "Co", "Co", "Pd", "Pd", "Pd", "Pd", "Pd", "Pd", "O", "O", "O", "O", "O", "O", "O", "O", "O", "O", "O", "O", "Co", "Co", "Co", "Co", "Co", "Co", "Pd", "Pd", "Pd", "Pd", "Pd", "Pd", "O", "O", "O", "O", "O", "O", "O", "O", "O", "O", "O", "O", "Co", "Co", "Co", "Co", "Co", "Co", "Pd", "Pd", "Pd", "Pd", "Pd", "Pd", "O", "O", "O", "O", "O", "O", "O", "O", "O", "O", "O", "O", "Co", "Co", "Co", "Co", "Co", "Co", "Pd", "Pd", "Pd", "Pd", "Pd", "Pd", "O", "O", "O", "O", "O", "O", "Pt", "Pt", "Pt", "Pt", "Pt", "Pt", "Pt", "Pt", "Pt", "Pt", "Pt", "Pt", "Pt", "Pt", "Pt", "Pt", "Pt", "Pt", "Pt", "Pt", "Pt", "Pt", "Pt", "Pt", "Pt", "Pt", "Pt", "Pt", "Pt", "Pt", "Pt", "Pt", "Pt", "Pt", "Pt", "Pt", "Pt", "Pt", "Pt", "Pt", "Pt", "Pt", "Pt", "Pt", "Pt", "Pt", "Pt", "Pt", "Pt", "Pt", "Pt", "Pt", "Pt", "Pt", "Pt", "Pt", "Pt", "Pt", "Pt", "Pt"], "positions_angstrom": [[2.814, 3.186, 5.5], [-5.628, 9.313, 5.5], [-2.814, 9.313, 5.5], [-0.0, 3.186, 5.5], [-5.628, 3.186, 5.5], [-2.814, 3.186, 5.5], [-7.035, 10.366, 6.032], [-4.221, 10.366, 6.032], [-7.035, 4.24, 6.032], [1.406, 4.24, 6.032], [-4.221, 4.24, 6.032], [-1.407, 4.24, 6.032], [-8.442, 7.431, 6.061], [-5.628, 7.431, 6.061], [-2.814, 7.431, 6.061], [-0.001, 1.305, 6.061], [-0.001, 7.431, 6.061], [2.813, 7.431, 6.061], [2.813, 5.458, 6.496], [-5.628, 11.585, 6.496], [-8.441, 5.458, 6.496], [-0.0, 5.458, 6.496], [-5.628, 5.458, 6.496], [-2.814, 5.458, 6.496], [-7.034, 9.984, 7.834], [-4.221, 9.984, 7.834], [-7.034, 3.857, 7.834], [1.407, 3.857, 7.834], [-4.221, 3.857, 7.834], [-1.407, 3.857, 7.834], [2.814, 5.002, 8.335], [-5.628, 11.128, 8.335], [-8.441, 5.002, 8.335], [-0.0, 5.002, 8.335], [-5.628, 5.002, 8.335], [-2.814, 5.002, 8.335], [-7.035, 8.062, 8.358], [-4.221, 8.062, 8.358], [-1.407, 8.062, 8.358], [1.406, 1.936, 8.358], [1.406, 8.062, 8.358], [-1.407, 1.936, 8.358], [-7.034, 6.143, 8.875], [-4.221, 6.143, 8.875], [-1.407, 6.143, 8.875], [-9.848, 6.143, 8.875], [1.407, 6.143, 8.875], [4.22, 6.143, 8.875], [2.814, 4.53, 10.183], [-5.632, 10.658, 10.182], [-2.82, 10.654, 10.173], [0.006, 4.52, 10.173], [-5.629, 4.52, 10.166], [-2.808, 4.51, 10.167], [4.219, 5.666, 10.737], [-9.855, 5.668, 10.727], [-7.039, 5.666, 10.7], [1.4, 5.659, 10.723], [-4.217, 5.648, 10.694], [-1.402, 5.647, 10.707], [-8.447, 8.73, 10.709], [-5.626, 8.726, 10.699], [-2.816, 8.722, 10.685], [0.002, 2.596, 10.723], [0.003, 8.717, 10.69], [-2.81, 2.588, 10.722], [-8.442, 6.808, 11.242], [-5.62, 6.794, 11.235], [-2.809, 6.787, 11.219], [-0.003, 0.681, 11.269], [-0.006, 6.796, 11.248], [2.806, 6.791, 11.284], [4.225, 5.188, 12.593], [-4.221, 11.308, 12.573], [-7.034, 5.182, 12.51], [1.361, 5.186, 12.563], [-4.199, 5.158, 12.512], [-1.41, 5.157, 12.546], [-8.418, 6.296, 13.108], [-5.605, 6.276, 13.059], [-2.812, 6.324, 13.044], [0.015, 0.202, 13.163], [-0.057, 6.329, 13.112], [2.77, 6.312, 13.129], [-7.0, 9.363, 13.032], [-4.199, 9.344, 13.035], [-1.414, 9.39, 12.969], [1.416, 3.268, 13.094], [-4.246, 3.253, 13.037], [-1.432, 3.224, 13.1], [-6.971, 7.414, 13.576], [-4.2, 7.383, 13.56], [-1.46, 7.488, 13.536], [-9.776, 7.454, 13.625], [1.33, 7.452, 13.598], [-1.453, 1.275, 13.656], [-7.693, 13.054, 15.627], [-6.009, 15.327, 15.622], [-8.587, 16.102, 15.452], [-11.238, 16.782, 15.332], [-13.922, 17.395, 15.446], [-5.297, 11.887, 15.596], [-3.968, 17.118, 15.511], [-6.537, 17.998, 15.562], [-9.322, 18.796, 15.514], [-12.156, 19.444, 15.589], [-3.615, 14.124, 15.603], [-10.292, 13.982, 15.613], [-13.012, 14.662, 15.56], [-10.137, 21.54, 15.639], [-1.531, 16.063, 15.58], [-6.828, 11.648, 17.829], [-5.028, 13.733, 17.835], [-7.579, 14.689, 17.823], [-10.175, 15.515, 17.77], [-12.805, 16.227, 17.744], [-15.433, 16.998, 17.854], [-3.098, 15.722, 17.774], [-5.658, 16.717, 17.862], [-8.311, 17.562, 17.743], [-10.971, 18.285, 17.754], [-13.624, 19.041, 17.828], [-9.353, 12.574, 17.774], [-6.352, 19.56, 17.818], [-9.026, 20.31, 17.838], [-11.692, 21.054, 17.842], [-5.74, 10.492, 20.026], [-3.865, 12.534, 20.026], [-6.491, 13.351, 20.026], [-9.117, 14.168, 20.026], [-11.743, 14.985, 20.026], [-14.369, 15.801, 20.026], [-1.989, 14.576, 20.026], [-4.615, 15.393, 20.026], [-7.241, 16.21, 20.026], [-9.867, 17.027, 20.026], [-12.493, 17.844, 20.026], [-2.739, 17.435, 20.026], [-5.365, 18.252, 20.026], [-7.991, 19.069, 20.026], [-10.618, 19.886, 20.026], [-7.991, 12.942, 22.293], [-6.116, 14.985, 22.293], [-8.742, 15.801, 22.293], [-11.368, 16.618, 22.293], [-13.994, 17.435, 22.293], [-5.365, 12.126, 22.293], [-4.24, 17.027, 22.293], [-6.866, 17.844, 22.293], [-9.492, 18.66, 22.293], [-12.118, 19.477, 22.293], [-3.49, 14.168, 22.293], [-10.618, 13.759, 22.293], [-13.244, 14.576, 22.293], [-10.242, 21.519, 22.293], [-1.614, 16.21, 22.293]]}, "structure_relaxed_by_DFT": {"cell_angstrom": [[5.627, 6.126, 0.0], [-11.255, 6.126, 0.0], [0.0, 0.0, 27.793]], "elements": ["O", "O", "O", "O", "O", "O", "Co", "Co", "Co", "Co", "Co", "Co", "Pd", "Pd", "Pd", "Pd", "Pd", "Pd", "O", "O", "O", "O", "O", "O", "O", "O", "O", "O", "O", "O", "Co", "Co", "Co", "Co", "Co", "Co", "Pd", "Pd", "Pd", "Pd", "Pd", "Pd", "O", "O", "O", "O", "O", "O", "O", "O", "O", "O", "O", "O", "Co", "Co", "Co", "Co", "Co", "Co", "Pd", "Pd", "Pd", "Pd", "Pd", "Pd", "O", "O", "O", "O", "O", "O", "O", "O", "O", "O", "O", "O", "Co", "Co", "Co", "Co", "Co", "Co", "Pd", "Pd", "Pd", "Pd", "Pd", "Pd", "O", "O", "O", "O", "O", "O", "Pt", "Pt", "Pt", "Pt", "Pt", "Pt", "Pt", "Pt", "Pt", "Pt", "Pt", "Pt", "Pt", "Pt", "Pt", "Pt", "Pt", "Pt", "Pt", "Pt", "Pt", "Pt", "Pt", "Pt", "Pt", "Pt", "Pt", "Pt", "Pt", "Pt", "Pt", "Pt", "Pt", "Pt", "Pt", "Pt", "Pt", "Pt", "Pt", "Pt", "Pt", "Pt", "Pt", "Pt", "Pt", "Pt", "Pt", "Pt", "Pt", "Pt", "Pt", "Pt", "Pt", "Pt", "Pt", "Pt", "Pt", "Pt", "Pt", "Pt"], "positions_angstrom": [[2.814, 3.186, 5.5], [-5.628, 9.313, 5.5], [-2.814, 9.313, 5.5], [-0.0, 3.186, 5.5], [-5.628, 3.186, 5.5], [-2.814, 3.186, 5.5], [-7.035, 10.366, 6.032], [-4.221, 10.366, 6.032], [-7.035, 4.24, 6.032], [1.406, 4.24, 6.032], [-4.221, 4.24, 6.032], [-1.407, 4.24, 6.032], [-8.442, 7.431, 6.061], [-5.628, 7.431, 6.061], [-2.814, 7.431, 6.061], [-0.001, 1.305, 6.061], [-0.001, 7.431, 6.061], [2.813, 7.431, 6.061], [2.813, 5.458, 6.496], [-5.628, 11.585, 6.496], [-8.441, 5.458, 6.496], [-0.0, 5.458, 6.496], [-5.628, 5.458, 6.496], [-2.814, 5.458, 6.496], [-7.034, 9.984, 7.834], [-4.221, 9.984, 7.834], [-7.034, 3.857, 7.834], [1.407, 3.857, 7.834], [-4.221, 3.857, 7.834], [-1.407, 3.857, 7.834], [2.814, 5.002, 8.335], [-5.628, 11.128, 8.335], [-8.441, 5.002, 8.335], [-0.0, 5.002, 8.335], [-5.628, 5.002, 8.335], [-2.814, 5.002, 8.335], [-7.035, 8.062, 8.358], [-4.221, 8.062, 8.358], [-1.407, 8.062, 8.358], [1.406, 1.936, 8.358], [1.406, 8.062, 8.358], [-1.407, 1.936, 8.358], [-7.034, 6.143, 8.875], [-4.221, 6.143, 8.875], [-1.407, 6.143, 8.875], [-9.848, 6.143, 8.875], [1.407, 6.143, 8.875], [4.22, 6.143, 8.875], [2.812, 4.518, 10.179], [-5.632, 10.648, 10.178], [-2.821, 10.644, 10.169], [0.002, 4.506, 10.167], [-5.629, 4.508, 10.16], [-2.81, 4.497, 10.161], [4.218, 5.659, 10.728], [-9.854, 5.663, 10.718], [-7.037, 5.66, 10.689], [1.397, 5.65, 10.71], [-4.216, 5.64, 10.682], [-1.403, 5.637, 10.692], [-8.445, 8.717, 10.694], [-5.627, 8.715, 10.687], [-2.819, 8.711, 10.668], [-0.001, 2.582, 10.704], [0.002, 8.706, 10.669], [-2.815, 2.576, 10.709], [-8.438, 6.801, 11.225], [-5.615, 6.788, 11.218], [-2.809, 6.778, 11.19], [-0.005, 0.673, 11.249], [-0.009, 6.788, 11.216], [2.8, 6.784, 11.264], [4.215, 5.173, 12.567], [-4.218, 11.293, 12.549], [-7.028, 5.164, 12.482], [1.347, 5.167, 12.538], [-4.196, 5.138, 12.483], [-1.417, 5.135, 12.514], [-8.408, 6.272, 13.088], [-5.6, 6.25, 13.039], [-2.811, 6.306, 13.014], [0.015, 0.184, 13.141], [-0.07, 6.314, 13.078], [2.752, 6.286, 13.104], [-7.006, 9.349, 12.988], [-4.204, 9.317, 12.994], [-1.415, 9.368, 12.906], [1.407, 3.247, 13.04], [-4.252, 3.236, 12.987], [-1.446, 3.197, 13.048], [-6.96, 7.408, 13.529], [-4.191, 7.369, 13.532], [-1.464, 7.488, 13.484], [-9.768, 7.452, 13.576], [1.314, 7.452, 13.548], [-1.471, 1.266, 13.61], [-7.663, 13.153, 15.579], [-5.93, 15.355, 15.536], [-8.561, 16.03, 15.428], [-11.22, 16.81, 15.289], [-13.917, 17.442, 15.405], [-5.322, 11.872, 15.541], [-3.896, 17.197, 15.459], [-6.521, 17.984, 15.483], [-9.261, 18.755, 15.456], [-12.113, 19.464, 15.53], [-3.6, 14.065, 15.546], [-10.325, 13.954, 15.565], [-13.002, 14.688, 15.517], [-10.094, 21.536, 15.599], [-1.512, 16.026, 15.544], [-6.835, 11.645, 17.763], [-5.037, 13.73, 17.753], [-7.554, 14.718, 17.747], [-10.166, 15.52, 17.704], [-12.793, 16.247, 17.682], [-15.42, 17.014, 17.785], [-3.094, 15.712, 17.7], [-5.616, 16.725, 17.775], [-8.281, 17.56, 17.676], [-10.951, 18.288, 17.688], [-13.616, 19.054, 17.762], [-9.338, 12.6, 17.724], [-6.346, 19.558, 17.742], [-9.011, 20.309, 17.76], [-11.676, 21.061, 17.767], [-5.752, 10.491, 19.934], [-3.876, 12.534, 19.934], [-6.503, 13.35, 19.934], [-9.129, 14.167, 19.934], [-11.755, 14.984, 19.934], [-14.381, 15.801, 19.934], [-2.001, 14.576, 19.934], [-4.627, 15.392, 19.934], [-7.253, 16.209, 19.934], [-9.879, 17.026, 19.934], [-12.505, 17.843, 19.934], [-2.751, 17.435, 19.934], [-5.377, 18.251, 19.934], [-8.003, 19.068, 19.934], [-10.629, 19.885, 19.934], [-8.003, 12.942, 22.2], [-6.128, 14.984, 22.2], [-8.754, 15.801, 22.2], [-11.38, 16.618, 22.2], [-14.006, 17.435, 22.2], [-5.377, 12.125, 22.2], [-4.252, 17.026, 22.2], [-6.878, 17.843, 22.2], [-9.504, 18.66, 22.2], [-12.13, 19.477, 22.2], [-3.501, 14.167, 22.2], [-10.629, 13.759, 22.2], [-13.256, 14.576, 22.2], [-10.254, 21.519, 22.2], [-1.626, 16.209, 22.2]]}, "run_times": ["search of a film's placings with PET-MAD (156 atoms): 82 s on 16 vCPUs (AMD EPYC).", "r²SCAN+rVV10 relaxation of a slab, 5 runs (60 to 156 atoms): 39 to 377 s each on 16 vCPUs (AMD EPYC, Intel Xeon)."]}